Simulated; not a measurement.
{"formula": "Rb2SiSeS2", "space_group": "C2/m", "property": "effective masses", "method": {"name": "r²SCAN+rVV10 without spin–orbit coupling or phonons, as the bare bands' conductivity masses, averaged over each edge's carriers at 300 K", "program": "The DFT code and BoltzTraP2 26.3.1", "known_error": "In our tests against HSE06 with spin–orbit coupling, r²SCAN's mean masses were 8% off for the electrons of 12 semiconductors and 13% off for the holes of nine, which were mostly too light."}, "notes": ["A carrier's mass is the harmonic mean over directions.", "The distance to the next band is the least at one k-point, among the states within 0.1 eV of the edge.", "Coordinates of k are in the reciprocal axes of the conventional cell.", "The remaining notes are on the crystal's structure and ground state.", "The gap in r²SCAN+rVV10 is typically 20 to 30% too narrow, by our tests."], "structure": {"cell": {"a": 13.313, "b": 6.891, "c": 9.651, "beta": 125.24}, "sites": [["Rb", "4i", 0.0768, 0, 0.3616], ["Rb", "4i", 0.2919, 0, 0.1752], ["Si", "4i", 0.3852, 0, 0.8235], ["Se", "4i", 0.3925, 0, 0.5996], ["S", "4g", 0, 0.2645, 0], ["S", "4i", 0.2126, 0, 0.7775]], "relaxed_in": "r²SCAN+rVV10", "starting_structure": "a calculated one from the Open Quantum Materials Database"}, "values": {"electron_mass_mₑ": 0.95, "electron_masses_by_direction_mₑ": {"at 20° from [101]": 0.66, "along b": 0.82, "at 2° from [10−1]": 2.4}, "electron_density_of_states_mass_mₑ": 1.1, "effective_density_of_conduction_states_at_300_K_per_cm3": 2.7e+19, "conduction_bottom_at": "zone-boundary point k = (1, 0, −0.5)", "distance_to_the_next_conduction_band_eV": 0.76, "hole_mass_mₑ": 1.9, "hole_masses_by_direction_mₑ": {"along b": 1.2, "at 11° from the normal to the ab plane": 1.7, "at 11° from a": 4.3}, "hole_density_of_states_mass_mₑ": 1.8, "effective_density_of_valence_states_at_300_K_per_cm3": 6.1e+19, "valence_top_at": "zone-boundary point k = (1, 0, 0)", "distance_to_the_next_valence_band_eV": 0.07}, "ground_state": {"method": "r²SCAN+rVV10", "program": "dft", "energy_above_hull_meV_per_atom": 0, "magnetic_order": "none"}, "notes_on_the_results": {"notes": ["The remaining notes are on the crystal's structure and ground state.", "The crystal's relaxation began in space group P-1 with 12 atoms in the primitive cell, and ended within 0.03 Å of the higher symmetry of space group C2/m."]}, "run_times": {"this_property": ["r²SCAN+rVV10 single point with band energies, 5 runs (12 atoms, 36 k-points): from 8 s (bands at 92 k-points) to 40 s (bands at 320 k-points) on 16 vCPUs (Intel Xeon), summing to 87 s.", "BoltzTraP2, band interpolation and Boltzmann transport (12 atoms, 5 bands, 609 irreducible k-points): 6 s on 4 vCPUs (AMD EPYC).", "Together these used 24 vCPU-minutes."]}}